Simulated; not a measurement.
{"formula": "BaCo6As4", "space_group": "I4/mmm", "property": "magnetic ground state among collinear orders", "method": {"name": "r²SCAN", "program": "dft", "known_error": "On metals of V to Ni other than oxides and halides in our tests, it told rightly whether a magnet has a net moment or is an antiferromagnet in 82 of 96, made strong magnets' net moments 14% too large on average, and gave moments to 13 of 22 that have no magnetic order. Its competing phases and elements may have used any of our builds. Put on one zero, their energies agreed within 0.13 meV per atom in nine of ten, but about one magnetic run in fifty ended in another state."}, "notes": ["r²SCAN puts the magnetic metals Cr, Fe and Co too low in energy beside many of their compounds, so one that has been made can seem unstable, most of all where that element is among its competing phases."], "values": {"magnetic_order": "none", "kind_of_order_is_decided_in_this_method": true, "net_moment_μB_per_formula_unit": 0.0}, "structure": {"cell": {"a": 3.791, "c": 23.811}, "sites": [["Ba", "2a", 0, 0, 0], ["Co", "4d", 0, 0.5, 0.25], ["Co", "8g", 0, 0.5, 0.1376], ["As", "4e", 0, 0, 0.1945], ["As", "4e", 0, 0, 0.416]], "relaxed_in": "r²SCAN", "starting_structure": "a calculated one from the Alexandria database"}, "ground_state": {"method": "r²SCAN", "program": "dft", "energy_above_hull_meV_per_atom": 100}, "notes_on_the_results": {"notes": ["No lower state came from starting with parallel or opposed spins."]}}